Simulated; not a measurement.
{"series": "A molecule breaks one of a surface atom's bonds (the proton's relay: none; the surface: Si(111), with one CH₃ on each top Si atom; the site: 1; the bond: to *Si (a back bond); the atom's end groups: (CH₃); the atom's bonds to the solid: 3)", "what_changes": "the etchant", "about": "These values are gathered from the members' own records, and the series may have further members that aren't given here. A pair of members is compared in the methods that have both. The methods disagree on it if two put it in opposite orders, each by more than any stated margin, and it's otherwise too close to tell if one is within that margin. Signs are counted likewise. A percentage is null where the mean size is within the margin. Agreement between methods doesn't show that they're right.", "quantities": [{"quantity": "the barrier from the lowest earlier minimum on the surface to the saddle, in eV", "methods_and_checks": [{"for": ["HBr", "HF"], "about": "Plane-wave PAW DFT on slabs in VASP 6.6.1, with no zero-point terms. A learned potential proposed the structures, r²SCAN+rVV10 converged them, and any other method is a single point on those. Where 17 saddles from the same search were set against experiments, mostly for small molecules on silicon and metals, r²SCAN+rVV10's energy from the gas was off by 0.38 eV on average (70% of their mean size), and too low in 16. Against seven measured activation energies of eliminations from silanes, halodisilanes and germanes in the gas, r²SCAN+rVV10 with zero-point terms was off by 0.18 eV on average (8%), and missed our mark on the changes between like reactions (0.28 eV off, or about 100% of their mean size). On those molecules ωB97M-V (7%) and CCSD(T) (5%) met our marks. The highest step of one atom's removal didn't predict the measured activation energies of eight whole etches of Si and SiO₂, and missed our mark. Three of those, all by halogens or their atoms, had a stage for which no path to a stable product was found, and the other five were off by 0.8 eV on average (about 80%). These checks, and any counts of repeated searches, are from calculations in our DFT code, another code. The quickest 26 of 28 steps that were searched afresh in both codes had the same sort of outcome, though in one a search found only a part of the path. Their r²SCAN+rVV10 barriers and other energies differed by a mean 0.018 eV (under 2%), and by at most 0.05 eV but for two reaction energies (0.13 and 0.28 eV), whose searches probably found different products. The other 2 weren't compared. RPBE has no dispersion term, so can put a state that dispersion binds, as it does a large adsorbed molecule, far too high. The methods' agreement is therefore also counted without it."}, {"for": ["HCl", "H₂O"], "about": "Plane-wave PAW DFT on slabs in VASP 6.6.1, with no zero-point terms. A learned potential proposed the structures, r²SCAN+rVV10 converged them, and any other method is a single point on those. Where 17 saddles from the same search were set against experiments, mostly for small molecules on silicon and metals, r²SCAN+rVV10's energy from the gas was off by 0.38 eV on average (70% of their mean size), and too low in 16. Against seven measured activation energies of eliminations from silanes, halodisilanes and germanes in the gas, r²SCAN+rVV10 with zero-point terms was off by 0.18 eV on average (8%), and missed our mark on the changes between like reactions (0.28 eV off, or about 100% of their mean size). On those molecules ωB97M-V (7%) and CCSD(T) (5%) met our marks. The highest step of one atom's removal didn't predict the measured activation energies of eight whole etches of Si and SiO₂, and missed our mark. Three of those, all by halogens or their atoms, had a stage for which no path to a stable product was found, and the other five were off by 0.8 eV on average (about 80%). These checks, and any counts of repeated searches, are from calculations in our DFT code, another code. The quickest 26 of 28 steps that were searched afresh in both codes had the same sort of outcome, though in one a search found only a part of the path. Their r²SCAN+rVV10 barriers and other energies differed by a mean 0.018 eV (under 2%), and by at most 0.05 eV but for two reaction energies (0.13 and 0.28 eV), whose searches probably found different products. The other 2 weren't compared. RPBE has no dispersion term, so can put a state that dispersion binds, as it does a large adsorbed molecule, far too high. The methods' agreement is therefore also counted without it. A value “on a cluster” is a hybrid's on the slab, corrected to the named method on a cluster that is cut from it, and so isn't independent of that hybrid's."}], "members": [{"member": "HBr", "note": "No path was found."}, {"member": "HCl", "r²SCAN+rVV10": 2.09, "CCSD(T) on a cluster": 2.39, "HSE06-D3(BJ)": 2.25, "rev-vdW-DF2": 2.04, "RPBE": 2.83, "ωB97M-V on a cluster": 2.27}, {"member": "HF", "r²SCAN+rVV10": 2.01, "HSE06-D3(BJ)": 2.28, "rev-vdW-DF2": 1.89, "RPBE": 2.45}, {"member": "H₂O", "r²SCAN+rVV10": 2.69, "CCSD(T) on a cluster": 3.0, "HSE06-D3(BJ)": 2.85, "rev-vdW-DF2": 2.65, "RPBE": 3.31, "ωB97M-V on a cluster": 2.86}], "agreement": {"margin": 0.03, "all methods but CCSD(T) on a cluster and RPBE and ωB97M-V on a cluster": {"on_each_member's_sign": {"agree": 3, "disagree": 0}, "on_each_pair's_order": {"agree": 2, "disagree": 0, "too_close_to_tell": 1}}, "all methods": {"on_each_member's_sign": {"agree": 3, "disagree": 0}, "on_each_pair's_order": {"agree": 2, "disagree": 0, "too_close_to_tell": 1}}, "HSE06-D3(BJ) against r²SCAN+rVV10": {"on_each_member's_sign": {"agree": 3, "disagree": 0}, "on_each_pair's_order": {"agree": 2, "disagree": 0, "too_close_to_tell": 1}, "mean_difference": 0.197, "mean_absolute_difference_as_percent_of_the_mean_size": 8.7, "mean_absolute_difference_in_changes_between_members_as_percent_of_their_mean_size": 16.2}, "rev-vdW-DF2 against r²SCAN+rVV10": {"on_each_member's_sign": {"agree": 3, "disagree": 0}, "on_each_pair's_order": {"agree": 3, "disagree": 0}, "mean_difference": -0.07, "mean_absolute_difference_as_percent_of_the_mean_size": 3.1, "mean_absolute_difference_in_changes_between_members_as_percent_of_their_mean_size": 11.8}, "RPBE against r²SCAN+rVV10": {"on_each_member's_sign": {"agree": 3, "disagree": 0}, "on_each_pair's_order": {"agree": 3, "disagree": 0}, "mean_difference": 0.6, "mean_absolute_difference_as_percent_of_the_mean_size": 26.5, "mean_absolute_difference_in_changes_between_members_as_percent_of_their_mean_size": 44.1}, "CCSD(T) on a cluster against r²SCAN+rVV10": {"on_each_member's_sign": {"agree": 2, "disagree": 0}, "on_each_pair's_order": {"agree": 1, "disagree": 0}, "mean_difference": 0.305, "mean_absolute_difference_as_percent_of_the_mean_size": 12.8, "mean_absolute_difference_in_changes_between_members_as_percent_of_their_mean_size": 1.7}, "ωB97M-V on a cluster against r²SCAN+rVV10": {"on_each_member's_sign": {"agree": 2, "disagree": 0}, "on_each_pair's_order": {"agree": 1, "disagree": 0}, "mean_difference": 0.175, "mean_absolute_difference_as_percent_of_the_mean_size": 7.3, "mean_absolute_difference_in_changes_between_members_as_percent_of_their_mean_size": 1.7}}}, {"quantity": "the largest rise on the whole way from the reactants to the products, any desorption included, in eV", "methods_and_checks": [{"for": ["HBr", "HF"], "about": "Plane-wave PAW DFT on slabs in VASP 6.6.1, with no zero-point terms. A learned potential proposed the structures, r²SCAN+rVV10 converged them, and any other method is a single point on those. Where 17 saddles from the same search were set against experiments, mostly for small molecules on silicon and metals, r²SCAN+rVV10's energy from the gas was off by 0.38 eV on average (70% of their mean size), and too low in 16. Against seven measured activation energies of eliminations from silanes, halodisilanes and germanes in the gas, r²SCAN+rVV10 with zero-point terms was off by 0.18 eV on average (8%), and missed our mark on the changes between like reactions (0.28 eV off, or about 100% of their mean size). On those molecules ωB97M-V (7%) and CCSD(T) (5%) met our marks. The highest step of one atom's removal didn't predict the measured activation energies of eight whole etches of Si and SiO₂, and missed our mark. Three of those, all by halogens or their atoms, had a stage for which no path to a stable product was found, and the other five were off by 0.8 eV on average (about 80%). These checks, and any counts of repeated searches, are from calculations in our DFT code, another code. The quickest 26 of 28 steps that were searched afresh in both codes had the same sort of outcome, though in one a search found only a part of the path. Their r²SCAN+rVV10 barriers and other energies differed by a mean 0.018 eV (under 2%), and by at most 0.05 eV but for two reaction energies (0.13 and 0.28 eV), whose searches probably found different products. The other 2 weren't compared. RPBE has no dispersion term, so can put a state that dispersion binds, as it does a large adsorbed molecule, far too high. The methods' agreement is therefore also counted without it."}, {"for": ["HCl", "H₂O"], "about": "Plane-wave PAW DFT on slabs in VASP 6.6.1, with no zero-point terms. A learned potential proposed the structures, r²SCAN+rVV10 converged them, and any other method is a single point on those. Where 17 saddles from the same search were set against experiments, mostly for small molecules on silicon and metals, r²SCAN+rVV10's energy from the gas was off by 0.38 eV on average (70% of their mean size), and too low in 16. Against seven measured activation energies of eliminations from silanes, halodisilanes and germanes in the gas, r²SCAN+rVV10 with zero-point terms was off by 0.18 eV on average (8%), and missed our mark on the changes between like reactions (0.28 eV off, or about 100% of their mean size). On those molecules ωB97M-V (7%) and CCSD(T) (5%) met our marks. The highest step of one atom's removal didn't predict the measured activation energies of eight whole etches of Si and SiO₂, and missed our mark. Three of those, all by halogens or their atoms, had a stage for which no path to a stable product was found, and the other five were off by 0.8 eV on average (about 80%). These checks, and any counts of repeated searches, are from calculations in our DFT code, another code. The quickest 26 of 28 steps that were searched afresh in both codes had the same sort of outcome, though in one a search found only a part of the path. Their r²SCAN+rVV10 barriers and other energies differed by a mean 0.018 eV (under 2%), and by at most 0.05 eV but for two reaction energies (0.13 and 0.28 eV), whose searches probably found different products. The other 2 weren't compared. RPBE has no dispersion term, so can put a state that dispersion binds, as it does a large adsorbed molecule, far too high. The methods' agreement is therefore also counted without it. A value “on a cluster” is a hybrid's on the slab, corrected to the named method on a cluster that is cut from it, and so isn't independent of that hybrid's."}], "members": [{"member": "HBr", "note": "No path was found."}, {"member": "HCl", "r²SCAN+rVV10": 2.09, "CCSD(T) on a cluster": 2.39, "HSE06-D3(BJ)": 2.25, "rev-vdW-DF2": 2.04, "RPBE": 2.83, "ωB97M-V on a cluster": 2.27}, {"member": "HF", "r²SCAN+rVV10": 2.01, "HSE06-D3(BJ)": 2.28, "rev-vdW-DF2": 1.89, "RPBE": 2.45}, {"member": "H₂O", "r²SCAN+rVV10": 2.69, "CCSD(T) on a cluster": 3.0, "HSE06-D3(BJ)": 2.85, "rev-vdW-DF2": 2.65, "RPBE": 3.34, "ωB97M-V on a cluster": 2.86}], "agreement": {"margin": 0.03, "all methods but CCSD(T) on a cluster and RPBE and ωB97M-V on a cluster": {"on_each_member's_sign": {"agree": 3, "disagree": 0}, "on_each_pair's_order": {"agree": 2, "disagree": 0, "too_close_to_tell": 1}}, "all methods": {"on_each_member's_sign": {"agree": 3, "disagree": 0}, "on_each_pair's_order": {"agree": 2, "disagree": 0, "too_close_to_tell": 1}}, "HSE06-D3(BJ) against r²SCAN+rVV10": {"on_each_member's_sign": {"agree": 3, "disagree": 0}, "on_each_pair's_order": {"agree": 2, "disagree": 0, "too_close_to_tell": 1}, "mean_difference": 0.197, "mean_absolute_difference_as_percent_of_the_mean_size": 8.7, "mean_absolute_difference_in_changes_between_members_as_percent_of_their_mean_size": 16.2}, "rev-vdW-DF2 against r²SCAN+rVV10": {"on_each_member's_sign": {"agree": 3, "disagree": 0}, "on_each_pair's_order": {"agree": 3, "disagree": 0}, "mean_difference": -0.07, "mean_absolute_difference_as_percent_of_the_mean_size": 3.1, "mean_absolute_difference_in_changes_between_members_as_percent_of_their_mean_size": 11.8}, "RPBE against r²SCAN+rVV10": {"on_each_member's_sign": {"agree": 3, "disagree": 0}, "on_each_pair's_order": {"agree": 3, "disagree": 0}, "mean_difference": 0.61, "mean_absolute_difference_as_percent_of_the_mean_size": 27.0, "mean_absolute_difference_in_changes_between_members_as_percent_of_their_mean_size": 44.1}, "CCSD(T) on a cluster against r²SCAN+rVV10": {"on_each_member's_sign": {"agree": 2, "disagree": 0}, "on_each_pair's_order": {"agree": 1, "disagree": 0}, "mean_difference": 0.305, "mean_absolute_difference_as_percent_of_the_mean_size": 12.8, "mean_absolute_difference_in_changes_between_members_as_percent_of_their_mean_size": 1.7}, "ωB97M-V on a cluster against r²SCAN+rVV10": {"on_each_member's_sign": {"agree": 2, "disagree": 0}, "on_each_pair's_order": {"agree": 1, "disagree": 0}, "mean_difference": 0.175, "mean_absolute_difference_as_percent_of_the_mean_size": 7.3, "mean_absolute_difference_in_changes_between_members_as_percent_of_their_mean_size": 1.7}}}, {"quantity": "the saddle's energy from the gas, in eV", "methods_and_checks": [{"for": ["HBr", "HF"], "about": "Plane-wave PAW DFT on slabs in VASP 6.6.1, with no zero-point terms. A learned potential proposed the structures, r²SCAN+rVV10 converged them, and any other method is a single point on those. Where 17 saddles from the same search were set against experiments, mostly for small molecules on silicon and metals, r²SCAN+rVV10's energy from the gas was off by 0.38 eV on average (70% of their mean size), and too low in 16. Against seven measured activation energies of eliminations from silanes, halodisilanes and germanes in the gas, r²SCAN+rVV10 with zero-point terms was off by 0.18 eV on average (8%), and missed our mark on the changes between like reactions (0.28 eV off, or about 100% of their mean size). On those molecules ωB97M-V (7%) and CCSD(T) (5%) met our marks. The highest step of one atom's removal didn't predict the measured activation energies of eight whole etches of Si and SiO₂, and missed our mark. Three of those, all by halogens or their atoms, had a stage for which no path to a stable product was found, and the other five were off by 0.8 eV on average (about 80%). These checks, and any counts of repeated searches, are from calculations in our DFT code, another code. The quickest 26 of 28 steps that were searched afresh in both codes had the same sort of outcome, though in one a search found only a part of the path. Their r²SCAN+rVV10 barriers and other energies differed by a mean 0.018 eV (under 2%), and by at most 0.05 eV but for two reaction energies (0.13 and 0.28 eV), whose searches probably found different products. The other 2 weren't compared. RPBE has no dispersion term, so can put a state that dispersion binds, as it does a large adsorbed molecule, far too high. The methods' agreement is therefore also counted without it."}, {"for": ["HCl", "H₂O"], "about": "Plane-wave PAW DFT on slabs in VASP 6.6.1, with no zero-point terms. A learned potential proposed the structures, r²SCAN+rVV10 converged them, and any other method is a single point on those. Where 17 saddles from the same search were set against experiments, mostly for small molecules on silicon and metals, r²SCAN+rVV10's energy from the gas was off by 0.38 eV on average (70% of their mean size), and too low in 16. Against seven measured activation energies of eliminations from silanes, halodisilanes and germanes in the gas, r²SCAN+rVV10 with zero-point terms was off by 0.18 eV on average (8%), and missed our mark on the changes between like reactions (0.28 eV off, or about 100% of their mean size). On those molecules ωB97M-V (7%) and CCSD(T) (5%) met our marks. The highest step of one atom's removal didn't predict the measured activation energies of eight whole etches of Si and SiO₂, and missed our mark. Three of those, all by halogens or their atoms, had a stage for which no path to a stable product was found, and the other five were off by 0.8 eV on average (about 80%). These checks, and any counts of repeated searches, are from calculations in our DFT code, another code. The quickest 26 of 28 steps that were searched afresh in both codes had the same sort of outcome, though in one a search found only a part of the path. Their r²SCAN+rVV10 barriers and other energies differed by a mean 0.018 eV (under 2%), and by at most 0.05 eV but for two reaction energies (0.13 and 0.28 eV), whose searches probably found different products. The other 2 weren't compared. RPBE has no dispersion term, so can put a state that dispersion binds, as it does a large adsorbed molecule, far too high. The methods' agreement is therefore also counted without it. A value “on a cluster” is a hybrid's on the slab, corrected to the named method on a cluster that is cut from it, and so isn't independent of that hybrid's."}], "members": [{"member": "HBr", "note": "No path was found."}, {"member": "HCl", "r²SCAN+rVV10": 1.95, "CCSD(T) on a cluster": 2.27, "HSE06-D3(BJ)": 2.1, "rev-vdW-DF2": 1.9, "RPBE": 2.86, "ωB97M-V on a cluster": 2.14}, {"member": "HF", "r²SCAN+rVV10": 1.85, "HSE06-D3(BJ)": 2.15, "rev-vdW-DF2": 1.77, "RPBE": 2.44}, {"member": "H₂O", "r²SCAN+rVV10": 2.56, "CCSD(T) on a cluster": 2.91, "HSE06-D3(BJ)": 2.74, "rev-vdW-DF2": 2.54, "RPBE": 3.34, "ωB97M-V on a cluster": 2.76}], "agreement": {"margin": 0.03, "all methods but CCSD(T) on a cluster and RPBE and ωB97M-V on a cluster": {"on_each_member's_sign": {"agree": 3, "disagree": 0}, "on_each_pair's_order": {"agree": 2, "disagree": 1}}, "all methods": {"on_each_member's_sign": {"agree": 3, "disagree": 0}, "on_each_pair's_order": {"agree": 2, "disagree": 1}}, "HSE06-D3(BJ) against r²SCAN+rVV10": {"on_each_member's_sign": {"agree": 3, "disagree": 0}, "on_each_pair's_order": {"agree": 2, "disagree": 1}, "mean_difference": 0.21, "mean_absolute_difference_as_percent_of_the_mean_size": 9.9, "mean_absolute_difference_in_changes_between_members_as_percent_of_their_mean_size": 21.1}, "rev-vdW-DF2 against r²SCAN+rVV10": {"on_each_member's_sign": {"agree": 3, "disagree": 0}, "on_each_pair's_order": {"agree": 3, "disagree": 0}, "mean_difference": -0.05, "mean_absolute_difference_as_percent_of_the_mean_size": 2.4, "mean_absolute_difference_in_changes_between_members_as_percent_of_their_mean_size": 8.5}, "RPBE against r²SCAN+rVV10": {"on_each_member's_sign": {"agree": 3, "disagree": 0}, "on_each_pair's_order": {"agree": 3, "disagree": 0}, "mean_difference": 0.76, "mean_absolute_difference_as_percent_of_the_mean_size": 35.8, "mean_absolute_difference_in_changes_between_members_as_percent_of_their_mean_size": 45.1}, "CCSD(T) on a cluster against r²SCAN+rVV10": {"on_each_member's_sign": {"agree": 2, "disagree": 0}, "on_each_pair's_order": {"agree": 1, "disagree": 0}, "mean_difference": 0.335, "mean_absolute_difference_as_percent_of_the_mean_size": 14.9, "mean_absolute_difference_in_changes_between_members_as_percent_of_their_mean_size": 4.9}, "ωB97M-V on a cluster against r²SCAN+rVV10": {"on_each_member's_sign": {"agree": 2, "disagree": 0}, "on_each_pair's_order": {"agree": 1, "disagree": 0}, "mean_difference": 0.195, "mean_absolute_difference_as_percent_of_the_mean_size": 8.6, "mean_absolute_difference_in_changes_between_members_as_percent_of_their_mean_size": 1.6}}}, {"quantity": "the adsorption energy, in eV", "methods_and_checks": [{"for": ["HBr", "HF"], "about": "Plane-wave PAW DFT on slabs in VASP 6.6.1, with no zero-point terms. A learned potential proposed the structures, r²SCAN+rVV10 converged them, and any other method is a single point on those. Where 17 saddles from the same search were set against experiments, mostly for small molecules on silicon and metals, r²SCAN+rVV10's energy from the gas was off by 0.38 eV on average (70% of their mean size), and too low in 16. Against seven measured activation energies of eliminations from silanes, halodisilanes and germanes in the gas, r²SCAN+rVV10 with zero-point terms was off by 0.18 eV on average (8%), and missed our mark on the changes between like reactions (0.28 eV off, or about 100% of their mean size). On those molecules ωB97M-V (7%) and CCSD(T) (5%) met our marks. The highest step of one atom's removal didn't predict the measured activation energies of eight whole etches of Si and SiO₂, and missed our mark. Three of those, all by halogens or their atoms, had a stage for which no path to a stable product was found, and the other five were off by 0.8 eV on average (about 80%). These checks, and any counts of repeated searches, are from calculations in our DFT code, another code. The quickest 26 of 28 steps that were searched afresh in both codes had the same sort of outcome, though in one a search found only a part of the path. Their r²SCAN+rVV10 barriers and other energies differed by a mean 0.018 eV (under 2%), and by at most 0.05 eV but for two reaction energies (0.13 and 0.28 eV), whose searches probably found different products. The other 2 weren't compared. RPBE has no dispersion term, so can put a state that dispersion binds, as it does a large adsorbed molecule, far too high. The methods' agreement is therefore also counted without it."}, {"for": ["HCl", "H₂O"], "about": "Plane-wave PAW DFT on slabs in VASP 6.6.1, with no zero-point terms. A learned potential proposed the structures, r²SCAN+rVV10 converged them, and any other method is a single point on those. Where 17 saddles from the same search were set against experiments, mostly for small molecules on silicon and metals, r²SCAN+rVV10's energy from the gas was off by 0.38 eV on average (70% of their mean size), and too low in 16. Against seven measured activation energies of eliminations from silanes, halodisilanes and germanes in the gas, r²SCAN+rVV10 with zero-point terms was off by 0.18 eV on average (8%), and missed our mark on the changes between like reactions (0.28 eV off, or about 100% of their mean size). On those molecules ωB97M-V (7%) and CCSD(T) (5%) met our marks. The highest step of one atom's removal didn't predict the measured activation energies of eight whole etches of Si and SiO₂, and missed our mark. Three of those, all by halogens or their atoms, had a stage for which no path to a stable product was found, and the other five were off by 0.8 eV on average (about 80%). These checks, and any counts of repeated searches, are from calculations in our DFT code, another code. The quickest 26 of 28 steps that were searched afresh in both codes had the same sort of outcome, though in one a search found only a part of the path. Their r²SCAN+rVV10 barriers and other energies differed by a mean 0.018 eV (under 2%), and by at most 0.05 eV but for two reaction energies (0.13 and 0.28 eV), whose searches probably found different products. The other 2 weren't compared. RPBE has no dispersion term, so can put a state that dispersion binds, as it does a large adsorbed molecule, far too high. The methods' agreement is therefore also counted without it. A value “on a cluster” is a hybrid's on the slab, corrected to the named method on a cluster that is cut from it, and so isn't independent of that hybrid's."}], "members": [{"member": "HBr", "r²SCAN+rVV10": -0.15, "HSE06-D3(BJ)": -0.17, "rev-vdW-DF2": -0.14, "RPBE": 0.06}, {"member": "HCl", "r²SCAN+rVV10": -0.15, "CCSD(T) on a cluster": -0.13, "HSE06-D3(BJ)": -0.15, "rev-vdW-DF2": -0.13, "RPBE": 0.03, "ωB97M-V on a cluster": -0.12}, {"member": "HF", "r²SCAN+rVV10": -0.16, "HSE06-D3(BJ)": -0.13, "rev-vdW-DF2": -0.13, "RPBE": -0.01}, {"member": "H₂O", "r²SCAN+rVV10": -0.13, "CCSD(T) on a cluster": -0.09, "HSE06-D3(BJ)": -0.11, "rev-vdW-DF2": -0.11, "RPBE": 0.03, "ωB97M-V on a cluster": -0.1}], "agreement": {"margin": 0.03, "all methods but RPBE and CCSD(T) on a cluster and ωB97M-V on a cluster": {"on_each_member's_sign": {"agree": 4, "disagree": 0}, "on_each_pair's_order": {"agree": 0, "disagree": 0, "too_close_to_tell": 6}}, "all methods": {"on_each_member's_sign": {"agree": 0, "disagree": 1, "too_close_to_tell": 3}, "on_each_pair's_order": {"agree": 0, "disagree": 1, "too_close_to_tell": 5}}, "HSE06-D3(BJ) against r²SCAN+rVV10": {"on_each_member's_sign": {"agree": 4, "disagree": 0}, "on_each_pair's_order": {"agree": 0, "disagree": 0, "too_close_to_tell": 6}, "mean_difference": 0.0075, "mean_absolute_difference_as_percent_of_the_mean_size": 11.9, "mean_absolute_difference_in_changes_between_members_as_percent_of_their_mean_size": null}, "rev-vdW-DF2 against r²SCAN+rVV10": {"on_each_member's_sign": {"agree": 4, "disagree": 0}, "on_each_pair's_order": {"agree": 0, "disagree": 0, "too_close_to_tell": 6}, "mean_difference": 0.02, "mean_absolute_difference_as_percent_of_the_mean_size": 13.6, "mean_absolute_difference_in_changes_between_members_as_percent_of_their_mean_size": null}, "RPBE against r²SCAN+rVV10": {"on_each_member's_sign": {"agree": 0, "disagree": 1, "too_close_to_tell": 3}, "on_each_pair's_order": {"agree": 0, "disagree": 0, "too_close_to_tell": 6}, "mean_difference": 0.175, "mean_absolute_difference_as_percent_of_the_mean_size": 118.6, "mean_absolute_difference_in_changes_between_members_as_percent_of_their_mean_size": null}, "CCSD(T) on a cluster against r²SCAN+rVV10": {"on_each_member's_sign": {"agree": 2, "disagree": 0}, "on_each_pair's_order": {"agree": 0, "disagree": 0, "too_close_to_tell": 1}, "mean_difference": 0.03, "mean_absolute_difference_as_percent_of_the_mean_size": 21.4, "mean_absolute_difference_in_changes_between_members_as_percent_of_their_mean_size": null}, "ωB97M-V on a cluster against r²SCAN+rVV10": {"on_each_member's_sign": {"agree": 2, "disagree": 0}, "on_each_pair's_order": {"agree": 0, "disagree": 0, "too_close_to_tell": 1}, "mean_difference": 0.03, "mean_absolute_difference_as_percent_of_the_mean_size": 21.4, "mean_absolute_difference_in_changes_between_members_as_percent_of_their_mean_size": null}}}, {"quantity": "the reaction energy, in eV", "methods_and_checks": [{"for": ["HBr", "HF"], "about": "Plane-wave PAW DFT on slabs in VASP 6.6.1, with no zero-point terms. A learned potential proposed the structures, r²SCAN+rVV10 converged them, and any other method is a single point on those. Where 17 saddles from the same search were set against experiments, mostly for small molecules on silicon and metals, r²SCAN+rVV10's energy from the gas was off by 0.38 eV on average (70% of their mean size), and too low in 16. Against seven measured activation energies of eliminations from silanes, halodisilanes and germanes in the gas, r²SCAN+rVV10 with zero-point terms was off by 0.18 eV on average (8%), and missed our mark on the changes between like reactions (0.28 eV off, or about 100% of their mean size). On those molecules ωB97M-V (7%) and CCSD(T) (5%) met our marks. The highest step of one atom's removal didn't predict the measured activation energies of eight whole etches of Si and SiO₂, and missed our mark. Three of those, all by halogens or their atoms, had a stage for which no path to a stable product was found, and the other five were off by 0.8 eV on average (about 80%). These checks, and any counts of repeated searches, are from calculations in our DFT code, another code. The quickest 26 of 28 steps that were searched afresh in both codes had the same sort of outcome, though in one a search found only a part of the path. Their r²SCAN+rVV10 barriers and other energies differed by a mean 0.018 eV (under 2%), and by at most 0.05 eV but for two reaction energies (0.13 and 0.28 eV), whose searches probably found different products. The other 2 weren't compared. RPBE has no dispersion term, so can put a state that dispersion binds, as it does a large adsorbed molecule, far too high. The methods' agreement is therefore also counted without it."}, {"for": ["HCl", "H₂O"], "about": "Plane-wave PAW DFT on slabs in VASP 6.6.1, with no zero-point terms. A learned potential proposed the structures, r²SCAN+rVV10 converged them, and any other method is a single point on those. Where 17 saddles from the same search were set against experiments, mostly for small molecules on silicon and metals, r²SCAN+rVV10's energy from the gas was off by 0.38 eV on average (70% of their mean size), and too low in 16. Against seven measured activation energies of eliminations from silanes, halodisilanes and germanes in the gas, r²SCAN+rVV10 with zero-point terms was off by 0.18 eV on average (8%), and missed our mark on the changes between like reactions (0.28 eV off, or about 100% of their mean size). On those molecules ωB97M-V (7%) and CCSD(T) (5%) met our marks. The highest step of one atom's removal didn't predict the measured activation energies of eight whole etches of Si and SiO₂, and missed our mark. Three of those, all by halogens or their atoms, had a stage for which no path to a stable product was found, and the other five were off by 0.8 eV on average (about 80%). These checks, and any counts of repeated searches, are from calculations in our DFT code, another code. The quickest 26 of 28 steps that were searched afresh in both codes had the same sort of outcome, though in one a search found only a part of the path. Their r²SCAN+rVV10 barriers and other energies differed by a mean 0.018 eV (under 2%), and by at most 0.05 eV but for two reaction energies (0.13 and 0.28 eV), whose searches probably found different products. The other 2 weren't compared. RPBE has no dispersion term, so can put a state that dispersion binds, as it does a large adsorbed molecule, far too high. The methods' agreement is therefore also counted without it. A value “on a cluster” is a hybrid's on the slab, corrected to the named method on a cluster that is cut from it, and so isn't independent of that hybrid's."}], "members": [{"member": "HBr", "r²SCAN+rVV10": 1.1, "HSE06-D3(BJ)": 1.08, "rev-vdW-DF2": 1.11, "RPBE": 2.21}, {"member": "HCl", "r²SCAN+rVV10": 0.94, "CCSD(T) on a cluster": 1.01, "HSE06-D3(BJ)": 0.99, "rev-vdW-DF2": 0.95, "RPBE": 1.94, "ωB97M-V on a cluster": 0.86}, {"member": "HF", "note": "It's to the lowest product found, which is at another bond or site than the path. The path's own is +0.08 eV in r²SCAN+rVV10.", "r²SCAN+rVV10": -0.07, "HSE06-D3(BJ)": 0.17, "rev-vdW-DF2": 0.06, "RPBE": 0.72}, {"member": "H₂O", "r²SCAN+rVV10": 0.72, "CCSD(T) on a cluster": 0.83, "HSE06-D3(BJ)": 0.91, "rev-vdW-DF2": 0.8, "RPBE": 1.58, "ωB97M-V on a cluster": 0.7}], "agreement": {"margin": 0.03, "all methods but RPBE and CCSD(T) on a cluster and ωB97M-V on a cluster": {"on_each_member's_sign": {"agree": 3, "disagree": 1}, "on_each_pair's_order": {"agree": 6, "disagree": 0}}, "all methods": {"on_each_member's_sign": {"agree": 3, "disagree": 1}, "on_each_pair's_order": {"agree": 6, "disagree": 0}}, "HSE06-D3(BJ) against r²SCAN+rVV10": {"on_each_member's_sign": {"agree": 3, "disagree": 1}, "on_each_pair's_order": {"agree": 6, "disagree": 0}, "mean_difference": 0.115, "mean_absolute_difference_as_percent_of_the_mean_size": 17.7, "mean_absolute_difference_in_changes_between_members_as_percent_of_their_mean_size": 24.7}, "rev-vdW-DF2 against r²SCAN+rVV10": {"on_each_member's_sign": {"agree": 3, "disagree": 1}, "on_each_pair's_order": {"agree": 6, "disagree": 0}, "mean_difference": 0.0575, "mean_absolute_difference_as_percent_of_the_mean_size": 8.1, "mean_absolute_difference_in_changes_between_members_as_percent_of_their_mean_size": 11.5}, "RPBE against r²SCAN+rVV10": {"on_each_member's_sign": {"agree": 3, "disagree": 1}, "on_each_pair's_order": {"agree": 6, "disagree": 0}, "mean_difference": 0.94, "mean_absolute_difference_as_percent_of_the_mean_size": 132.9, "mean_absolute_difference_in_changes_between_members_as_percent_of_their_mean_size": 29.5}, "CCSD(T) on a cluster against r²SCAN+rVV10": {"on_each_member's_sign": {"agree": 2, "disagree": 0}, "on_each_pair's_order": {"agree": 1, "disagree": 0}, "mean_difference": 0.09, "mean_absolute_difference_as_percent_of_the_mean_size": 10.8, "mean_absolute_difference_in_changes_between_members_as_percent_of_their_mean_size": 18.2}, "ωB97M-V on a cluster against r²SCAN+rVV10": {"on_each_member's_sign": {"agree": 2, "disagree": 0}, "on_each_pair's_order": {"agree": 1, "disagree": 0}, "mean_difference": -0.05, "mean_absolute_difference_as_percent_of_the_mean_size": 6.0, "mean_absolute_difference_in_changes_between_members_as_percent_of_their_mean_size": 27.3}}}]}